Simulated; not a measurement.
{"series": "On YF₃(010) with one added YF₃ unit, one Y atom takes one acac after another", "what_changes": "their number", "about": "These values are gathered from the members' own records, and the series may have further members that aren't given here. A pair of members is compared in the methods that have both. The methods disagree on it if two put it in opposite orders, each by more than any stated margin, and it's otherwise too close to tell if one is within that margin. Signs are counted likewise. A percentage is null where the mean size is within the margin. Agreement between methods doesn't show that they're right.", "quantities": [{"quantity": "the energy to take up the last ligand from its acid, in eV", "methods_and_checks": ["A model of a step in thermal atomic layer etching. Materials and reagents are varied systematically, so this pair needn't be a known or workable etch. Each value is the energy of its equation's right side less the left, so a large positive one is a very unfavourable step. What isn't in square brackets is a gas. Each gas is the one written molecule, though some would condense or form dimers, as those of Al and Ga do strongly. Plane-wave PAW DFT, with no zero-point terms. Learned potentials proposed the structures, r²SCAN+rVV10 converged them, and any other method is a single point on those. RPBE has no dispersion term, so can put a state that dispersion binds, as it does a large adsorbed molecule, far too high. This sort missed our check against the temperatures at which chlorosilanes and TiCl₄ begin to etch fluoride powders, which tests only an order. Over 17 cases, the energy of an atom's whole removal from one flat face in r²SCAN+rVV10 put 28 of 38 like pairs (74%) in the measured order, where the mark was 75% and chance gives 50%. Those cases rest on seven slabs, and no other ligand or sort of surface was tested. With two or more ligands on the atom, one search alone can miss a far lower form. "], "members": [{"member": "1", "note": "[surface] + Hacac → [Y with 1 acac] + HF. acac is acetylacetonate.", "r²SCAN+rVV10": -0.47, "HSE06-D3(BJ)": -0.48, "rev-vdW-DF2": -0.33, "RPBE": 0.03, "ωB97M-V": -0.55}, {"member": "2", "note": "[Y with 1 acac] + Hacac → [Y with 2 acac] + HF. acac is acetylacetonate.", "r²SCAN+rVV10": -0.06, "HSE06-D3(BJ)": -0.13, "rev-vdW-DF2": 0.08, "RPBE": 1.09, "ωB97M-V": -0.23}, {"member": "3", "note": "[Y with 2 acac] + Hacac → [Y with 3 acac] + HF. acac is acetylacetonate.", "r²SCAN+rVV10": 0.07, "HSE06-D3(BJ)": 0.12, "rev-vdW-DF2": 0.26, "ωB97M-V": -0.06}]}, {"quantity": "the energy for the atom to leave with its ligands, in eV", "methods_and_checks": ["A model of a step in thermal atomic layer etching. Materials and reagents are varied systematically, so this pair needn't be a known or workable etch. Each value is the energy of its equation's right side less the left, so a large positive one is a very unfavourable step. What isn't in square brackets is a gas. Each gas is the one written molecule, though some would condense or form dimers, as those of Al and Ga do strongly. Plane-wave PAW DFT, with no zero-point terms. Learned potentials proposed the structures, r²SCAN+rVV10 converged them, and any other method is a single point on those. RPBE has no dispersion term, so can put a state that dispersion binds, as it does a large adsorbed molecule, far too high. This sort missed our check against the temperatures at which chlorosilanes and TiCl₄ begin to etch fluoride powders, which tests only an order. Over 17 cases, the energy of an atom's whole removal from one flat face in r²SCAN+rVV10 put 28 of 38 like pairs (74%) in the measured order, where the mark was 75% and chance gives 50%. Those cases rest on seven slabs, and no other ligand or sort of surface was tested. With two or more ligands on the atom, one search alone can miss a far lower form. "], "members": [{"member": "1", "note": "[Y with 1 acac] → [vacancy] + YF₂(acac).", "r²SCAN+rVV10": 3.14, "HSE06-D3(BJ)": 2.95, "rev-vdW-DF2": 2.58, "RPBE": 1.27, "ωB97M-V": 3.08}, {"member": "2", "note": "[Y with 2 acac] → [vacancy] + YF(acac)₂.", "r²SCAN+rVV10": 2.81, "HSE06-D3(BJ)": 2.67, "rev-vdW-DF2": 2.2, "RPBE": 0.05, "ωB97M-V": 2.84}, {"member": "3", "note": "[Y with 3 acac] → [vacancy] + Y(acac)₃.", "r²SCAN+rVV10": 2.58, "HSE06-D3(BJ)": 2.36, "rev-vdW-DF2": 1.86, "ωB97M-V": 2.63}]}, {"quantity": "the energy of the whole removal from this site, in eV", "methods_and_checks": ["A model of a step in thermal atomic layer etching. Materials and reagents are varied systematically, so this pair needn't be a known or workable etch. Each value is the energy of its equation's right side less the left, so a large positive one is a very unfavourable step. What isn't in square brackets is a gas. Each gas is the one written molecule, though some would condense or form dimers, as those of Al and Ga do strongly. Plane-wave PAW DFT, with no zero-point terms. Learned potentials proposed the structures, r²SCAN+rVV10 converged them, and any other method is a single point on those. RPBE has no dispersion term, so can put a state that dispersion binds, as it does a large adsorbed molecule, far too high. This sort missed our check against the temperatures at which chlorosilanes and TiCl₄ begin to etch fluoride powders, which tests only an order. Over 17 cases, the energy of an atom's whole removal from one flat face in r²SCAN+rVV10 put 28 of 38 like pairs (74%) in the measured order, where the mark was 75% and chance gives 50%. Those cases rest on seven slabs, and no other ligand or sort of surface was tested. With two or more ligands on the atom, one search alone can miss a far lower form. "], "members": [{"member": "1", "note": "[surface] + Hacac → [vacancy] + YF₂(acac) + HF.", "r²SCAN+rVV10": 2.67, "HSE06-D3(BJ)": 2.47, "rev-vdW-DF2": 2.25, "RPBE": 1.3, "ωB97M-V": 2.53}, {"member": "2", "note": "[surface] + 2 Hacac → [vacancy] + YF(acac)₂ + 2 HF.", "r²SCAN+rVV10": 2.28, "HSE06-D3(BJ)": 2.06, "rev-vdW-DF2": 1.95, "RPBE": 1.17, "ωB97M-V": 2.06}, {"member": "3", "note": "[surface] + 3 Hacac → [vacancy] + Y(acac)₃ + 3 HF.", "r²SCAN+rVV10": 2.11, "HSE06-D3(BJ)": 1.88, "rev-vdW-DF2": 1.87, "RPBE": 1.29, "ωB97M-V": 1.79}], "agreement": {"margin": 0.03, "all methods but RPBE": {"on_each_member's_sign": {"agree": 3, "disagree": 0}, "on_each_pair's_order": {"agree": 3, "disagree": 0}}, "all methods": {"on_each_member's_sign": {"agree": 3, "disagree": 0}, "on_each_pair's_order": {"agree": 1, "disagree": 1, "too_close_to_tell": 1}}, "HSE06-D3(BJ) against r²SCAN+rVV10": {"on_each_member's_sign": {"agree": 3, "disagree": 0}, "on_each_pair's_order": {"agree": 3, "disagree": 0}, "mean_difference": -0.217, "mean_absolute_difference_as_percent_of_the_mean_size": 9.2, "mean_absolute_difference_in_changes_between_members_as_percent_of_their_mean_size": 5.4}, "rev-vdW-DF2 against r²SCAN+rVV10": {"on_each_member's_sign": {"agree": 3, "disagree": 0}, "on_each_pair's_order": {"agree": 3, "disagree": 0}, "mean_difference": -0.33, "mean_absolute_difference_as_percent_of_the_mean_size": 14.0, "mean_absolute_difference_in_changes_between_members_as_percent_of_their_mean_size": 32.1}, "ωB97M-V against r²SCAN+rVV10": {"on_each_member's_sign": {"agree": 3, "disagree": 0}, "on_each_pair's_order": {"agree": 3, "disagree": 0}, "mean_difference": -0.227, "mean_absolute_difference_as_percent_of_the_mean_size": 9.6, "mean_absolute_difference_in_changes_between_members_as_percent_of_their_mean_size": 32.1}, "RPBE against r²SCAN+rVV10": {"on_each_member's_sign": {"agree": 3, "disagree": 0}, "on_each_pair's_order": {"agree": 1, "disagree": 1, "too_close_to_tell": 1}, "mean_difference": -1.1, "mean_absolute_difference_as_percent_of_the_mean_size": 46.7, "mean_absolute_difference_in_changes_between_members_as_percent_of_their_mean_size": 98.2}}}, {"quantity": "the energy of the whole removal from the bulk crystal, in eV", "methods_and_checks": ["A model of a step in thermal atomic layer etching. Materials and reagents are varied systematically, so this pair needn't be a known or workable etch. Each value is the energy of its equation's right side less the left, so a large positive one is a very unfavourable step. What isn't in square brackets is a gas. Each gas is the one written molecule, though some would condense or form dimers, as those of Al and Ga do strongly. Plane-wave PAW DFT, with no zero-point terms. Learned potentials proposed the structures, r²SCAN+rVV10 converged them, and any other method is a single point on those. RPBE has no dispersion term, so can put a state that dispersion binds, as it does a large adsorbed molecule, far too high. This sort missed our check against the temperatures at which chlorosilanes and TiCl₄ begin to etch fluoride powders, which tests only an order. Over 17 cases, the energy of an atom's whole removal from one flat face in r²SCAN+rVV10 put 28 of 38 like pairs (74%) in the measured order, where the mark was 75% and chance gives 50%. Those cases rest on seven slabs, and no other ligand or sort of surface was tested. With two or more ligands on the atom, one search alone can miss a far lower form. "], "members": [{"member": "1", "note": "[Y's share of the crystal] + Hacac → YF₂(acac) + HF.", "r²SCAN+rVV10": 3.99, "HSE06-D3(BJ)": 3.64, "rev-vdW-DF2": 3.37, "RPBE": 2.01, "ωB97M-V": 3.93}, {"member": "2", "note": "[Y's share of the crystal] + 2 Hacac → YF(acac)₂ + 2 HF.", "r²SCAN+rVV10": 3.6, "HSE06-D3(BJ)": 3.23, "rev-vdW-DF2": 3.07, "RPBE": 1.87, "ωB97M-V": 3.46}, {"member": "3", "note": "[Y's share of the crystal] + 3 Hacac → Y(acac)₃ + 3 HF.", "r²SCAN+rVV10": 3.43, "HSE06-D3(BJ)": 3.05, "rev-vdW-DF2": 3.0, "RPBE": 1.99, "ωB97M-V": 3.19}], "agreement": {"margin": 0.03, "all methods but RPBE": {"on_each_member's_sign": {"agree": 3, "disagree": 0}, "on_each_pair's_order": {"agree": 3, "disagree": 0}}, "all methods": {"on_each_member's_sign": {"agree": 3, "disagree": 0}, "on_each_pair's_order": {"agree": 1, "disagree": 1, "too_close_to_tell": 1}}, "HSE06-D3(BJ) against r²SCAN+rVV10": {"on_each_member's_sign": {"agree": 3, "disagree": 0}, "on_each_pair's_order": {"agree": 3, "disagree": 0}, "mean_difference": -0.367, "mean_absolute_difference_as_percent_of_the_mean_size": 10.0, "mean_absolute_difference_in_changes_between_members_as_percent_of_their_mean_size": 5.4}, "rev-vdW-DF2 against r²SCAN+rVV10": {"on_each_member's_sign": {"agree": 3, "disagree": 0}, "on_each_pair's_order": {"agree": 3, "disagree": 0}, "mean_difference": -0.527, "mean_absolute_difference_as_percent_of_the_mean_size": 14.3, "mean_absolute_difference_in_changes_between_members_as_percent_of_their_mean_size": 33.9}, "ωB97M-V against r²SCAN+rVV10": {"on_each_member's_sign": {"agree": 3, "disagree": 0}, "on_each_pair's_order": {"agree": 3, "disagree": 0}, "mean_difference": -0.147, "mean_absolute_difference_as_percent_of_the_mean_size": 4.0, "mean_absolute_difference_in_changes_between_members_as_percent_of_their_mean_size": 32.1}, "RPBE against r²SCAN+rVV10": {"on_each_member's_sign": {"agree": 3, "disagree": 0}, "on_each_pair's_order": {"agree": 1, "disagree": 1, "too_close_to_tell": 1}, "mean_difference": -1.72, "mean_absolute_difference_as_percent_of_the_mean_size": 46.7, "mean_absolute_difference_in_changes_between_members_as_percent_of_their_mean_size": 96.4}}}, {"quantity": "the energy to take up the last ligand from another reagent, in eV", "methods_and_checks": ["A model of a step in thermal atomic layer etching. Materials and reagents are varied systematically, so this pair needn't be a known or workable etch. Each value is the energy of its equation's right side less the left, so a large positive one is a very unfavourable step. What isn't in square brackets is a gas. Each gas is the one written molecule, though some would condense or form dimers, as those of Al and Ga do strongly. Plane-wave PAW DFT, with no zero-point terms. Learned potentials proposed the structures, r²SCAN+rVV10 converged them, and any other method is a single point on those. RPBE has no dispersion term, so can put a state that dispersion binds, as it does a large adsorbed molecule, far too high. This sort missed our check against the temperatures at which chlorosilanes and TiCl₄ begin to etch fluoride powders, which tests only an order. Over 17 cases, the energy of an atom's whole removal from one flat face in r²SCAN+rVV10 put 28 of 38 like pairs (74%) in the measured order, where the mark was 75% and chance gives 50%. Those cases rest on seven slabs, and no other ligand or sort of surface was tested. With two or more ligands on the atom, one search alone can miss a far lower form. "], "members": [{"member": "1", "note": "[surface] + Sn(acac)₂ → [Y with 1 acac] + SnF(acac).", "r²SCAN+rVV10": -0.7, "HSE06-D3(BJ)": -0.71, "rev-vdW-DF2": -0.59, "RPBE": -0.53, "ωB97M-V": -0.7}, {"member": "2", "note": "[Y with 1 acac] + Sn(acac)₂ → [Y with 2 acac] + SnF(acac).", "r²SCAN+rVV10": -0.29, "HSE06-D3(BJ)": -0.36, "rev-vdW-DF2": -0.18, "RPBE": 0.52, "ωB97M-V": -0.38}, {"member": "3", "note": "[Y with 2 acac] + Sn(acac)₂ → [Y with 3 acac] + SnF(acac).", "r²SCAN+rVV10": -0.16, "HSE06-D3(BJ)": -0.11, "rev-vdW-DF2": 0.0, "ωB97M-V": -0.21}]}, {"quantity": "the energy of the whole removal from this site by that reagent, in eV", "methods_and_checks": ["A model of a step in thermal atomic layer etching. Materials and reagents are varied systematically, so this pair needn't be a known or workable etch. Each value is the energy of its equation's right side less the left, so a large positive one is a very unfavourable step. What isn't in square brackets is a gas. Each gas is the one written molecule, though some would condense or form dimers, as those of Al and Ga do strongly. Plane-wave PAW DFT, with no zero-point terms. Learned potentials proposed the structures, r²SCAN+rVV10 converged them, and any other method is a single point on those. RPBE has no dispersion term, so can put a state that dispersion binds, as it does a large adsorbed molecule, far too high. This sort missed our check against the temperatures at which chlorosilanes and TiCl₄ begin to etch fluoride powders, which tests only an order. Over 17 cases, the energy of an atom's whole removal from one flat face in r²SCAN+rVV10 put 28 of 38 like pairs (74%) in the measured order, where the mark was 75% and chance gives 50%. Those cases rest on seven slabs, and no other ligand or sort of surface was tested. With two or more ligands on the atom, one search alone can miss a far lower form. "], "members": [{"member": "1", "note": "[surface] + Sn(acac)₂ → [vacancy] + YF₂(acac) + SnF(acac).", "r²SCAN+rVV10": 2.44, "HSE06-D3(BJ)": 2.24, "rev-vdW-DF2": 1.99, "RPBE": 0.74, "ωB97M-V": 2.38}, {"member": "2", "note": "[surface] + 2 Sn(acac)₂ → [vacancy] + YF(acac)₂ + 2 SnF(acac).", "r²SCAN+rVV10": 1.82, "HSE06-D3(BJ)": 1.6, "rev-vdW-DF2": 1.43, "RPBE": 0.03, "ωB97M-V": 1.76}, {"member": "3", "note": "[surface] + 3 Sn(acac)₂ → [vacancy] + Y(acac)₃ + 3 SnF(acac).", "r²SCAN+rVV10": 1.43, "HSE06-D3(BJ)": 1.19, "rev-vdW-DF2": 1.09, "RPBE": -0.41, "ωB97M-V": 1.34}], "agreement": {"margin": 0.03, "all methods but RPBE": {"on_each_member's_sign": {"agree": 3, "disagree": 0}, "on_each_pair's_order": {"agree": 3, "disagree": 0}}, "all methods": {"on_each_member's_sign": {"agree": 1, "disagree": 1, "too_close_to_tell": 1}, "on_each_pair's_order": {"agree": 3, "disagree": 0}}, "HSE06-D3(BJ) against r²SCAN+rVV10": {"on_each_member's_sign": {"agree": 3, "disagree": 0}, "on_each_pair's_order": {"agree": 3, "disagree": 0}, "mean_difference": -0.22, "mean_absolute_difference_as_percent_of_the_mean_size": 11.6, "mean_absolute_difference_in_changes_between_members_as_percent_of_their_mean_size": 4.0}, "rev-vdW-DF2 against r²SCAN+rVV10": {"on_each_member's_sign": {"agree": 3, "disagree": 0}, "on_each_pair's_order": {"agree": 3, "disagree": 0}, "mean_difference": -0.393, "mean_absolute_difference_as_percent_of_the_mean_size": 20.7, "mean_absolute_difference_in_changes_between_members_as_percent_of_their_mean_size": 10.9}, "ωB97M-V against r²SCAN+rVV10": {"on_each_member's_sign": {"agree": 3, "disagree": 0}, "on_each_pair's_order": {"agree": 3, "disagree": 0}, "mean_difference": -0.07, "mean_absolute_difference_as_percent_of_the_mean_size": 3.7, "mean_absolute_difference_in_changes_between_members_as_percent_of_their_mean_size": 3.0}, "RPBE against r²SCAN+rVV10": {"on_each_member's_sign": {"agree": 1, "disagree": 1, "too_close_to_tell": 1}, "on_each_pair's_order": {"agree": 3, "disagree": 0}, "mean_difference": -1.78, "mean_absolute_difference_as_percent_of_the_mean_size": 93.7, "mean_absolute_difference_in_changes_between_members_as_percent_of_their_mean_size": 13.9}}}]}